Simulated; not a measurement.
{"formula": "SrPdPtIn5", "space_group": "Imm2", "property": "plasma frequency and Fermi velocity", "method": {"name": "r²SCAN", "program": "The DFT code and BoltzTraP2 26.3.1", "known_error": "In our tests on 28 metals, its plasma frequencies missed the measured ones by 13% in the median and were mostly too high, most of all in the magnets Fe and FeSn, at 1.7 and 2.6 times the measured."}, "notes": ["BoltzTraP2 interpolated the bands from 524 irreducible k-points. The sums over the Fermi surface are at 300 K, without spin–orbit coupling. The plasma frequency is Drude's, unscreened. All electrons are taken to have one mean free path λ, which isn't calculated. Correlations that make electrons heavier are left out."], "values": {"plasma_frequency_eV": 4.64, "rms_fermi_velocity_1e5_m_per_s": 8.48, "resistivity_times_mean_free_path_1e-16_ohm_m2": 20.4, "lowest_plasma_frequency_eV": 4.17, "highest_plasma_frequency_eV": 5.13, "resistivity_times_mean_free_path_along_best_axis_1e-16_ohm_m2": 16.8, "resistivity_times_mean_free_path_along_worst_axis_1e-16_ohm_m2": 25.9}, "structure": {"cell": {"a": 4.363, "b": 8.051, "c": 10.76}, "sites": [["Sr", "2a", 0, 0, 0], ["Pd", "2b", 0, 0.5, 0.2386], ["Pt", "2b", 0, 0.5, 0.7499], ["In", "2b", 0, 0.5, 0.9955], ["In", "4d", 0, 0.1941, 0.647], ["In", "4d", 0, 0.1955, 0.3413]], "relaxed_in": "r²SCAN", "starting_structure": "a calculated one from the Open Quantum Materials Database"}, "ground_state": {"method": "r²SCAN", "program": "dft", "energy_above_hull_meV_per_atom": 26, "magnetic_order": "none"}, "notes_on_the_results": {"notes": ["The plasma frequency is 5.13 eV along a, 4.58 along c and 4.17 along b, with a root mean square of 4.64. On their own k-mesh, these sums have 0.27 states per eV and atom at the Fermi level.", "The resistivity times λ is 16.8 × 10⁻¹⁶ Ω m² along a, 20.7 along c and 25.9 along b, with a harmonic mean of 20.4."]}, "run_times": {"this_property": ["r²SCAN single point with band energies (8 atoms, 288 k-points, bands at 78 k-points): 29 s on 4 vCPUs (AMD EPYC).", "r²SCAN single point with band energies, 4 runs (8 atoms, 288 k-points): from 21 s (bands at 188 k-points) to 34 s (bands at 524 k-points) on 16 vCPUs (AMD EPYC), summing to 1.8 min.", "BoltzTraP2, band interpolation and Boltzmann transport, 3 runs (8 atoms): from 8 s (5 bands, 524 irreducible k-points) to 11 s (5 bands, 188 irreducible k-points) on 4 vCPUs (AMD EPYC), summing to 29 s.", "Together these used 33 vCPU-minutes."]}}